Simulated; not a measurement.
{"material": "amorphous Y₀.₇P₀.₃O₁.₁N₀.₄₇ on Si", "family": "amorphous insulators on silicon, germanium and other cubic channels", "design": {"channel": "Si", "host": "Y", "guest": "P", "share": 0.3, "nitrogen": 0.3}, "what": "one periodic stack of amorphous Y₀.₇P₀.₃O₁.₁N₀.₄₇ and Si(001), with two interfaces", "formula": "Y32N26O60P14Si88", "method": "A stack is periodic, with two abrupt interfaces on Si(001), and has no native oxide, interlayer, hydrogen or fixed charge. The insulator has just enough extra anions to take the electrons of the faces' cut bonds. The insulator was melted and quenched between the faces by the learned potential PET-MAD, with every mass set to 25 u, under restraints that keep the channel whole, its back bonds free of anions, the anions apart and the film unpolarised. Then r²SCAN relaxed it for up to about eight steps at one k-point, with the channel's inner planes held, and lined up the two sides by the potentials at their atoms. The insulator's edges are medians over 6 cells of the glass alone, which PET-MAD quenched and r²SCAN relaxed. They are from PBE0 with 1/ε∞ of exact exchange, in one snapshot of PET-MAD's zero-point and 300 K vibrations. The channel's edges are HSE06's at r²SCAN's lattice, with the valence edge raised as spin–orbit coupling raises r²SCAN's. The code is our DFT code, but for the channel's lattice and spin–orbit shift and the glass's ε∞, which are VASP's.", "check_against_measurements": {"summary": "This method failed its check, against internal photoemission from one group on 12 channels and photoemission from seven groups on silicon. Between channels, a change in the insulator's conduction edge over the channel's valence edge was 0.68 eV off (root mean square), where 0.5 was allowed and predicting no change gives 0.70. A change of insulator was 0.69 eV off for electrons, against 0.64, and 0.87 for holes, against 0.92. Without silica, both were about twice as far off as predicting no change. Against internal photoemission, the conduction edges of insulators other than silica lay 0.5 eV too low on silicon, on average, and 0.5 eV too high on germanium. Barriers for holes were 0.7 eV too high on average, and Al₂O₃'s and HfO₂'s on silicon 0.9 to 2.3 eV too high. Nine of the alloy channels weren't compared, SiGe among them. The channel's gap, which the barrier for electrons subtracts, is unchecked, as are the density, the permittivity and the bonds.", "properties": {}}, "caveats": ["The potential feels no long-range field, and it sets where the ions near the interface end up, and so the interface's dipole. Melting eight pairs again in r²SCAN moved their mean barriers by up to 0.7 eV, and the standard errors leave that out.", "A stack has a gap if r²SCAN gives it over 0.3 eV at its one k-point. The others are averaged in, and the mean is unsound if they are the majority.", "By our own rule, a cell is partly crystallised if its cations' strongest Bragg peak is over half a perfect crystal's. Glassy ones have 0.15 to 0.4 of it, and some lie between.", "The hybrid's gaps of these glasses can miss those of real films by about 2 eV either way. Silica's is 9.9 eV against a measured 8.9 (Afanas'ev and Stesmans, 2000)."], "against_photoemission": "This very pair wasn't compared. In the check's Y₂O₃ on Si, the insulator's conduction edge over the channel's valence edge is 0.13 eV below the median of 2 series of measurements (whose values span 0.4 eV), and the barrier for holes is 0.14 eV below the median of 2 series of measurements (whose values span 0.8 eV). Nitrogen moves the valence edge, and this design may miss by another amount.", "this_stack": {"electron_barrier_ev": null, "hole_barrier_ev": null, "r2scan_gap_at_one_k_point_ev": 0.037}, "mean_of_all_stacks": {"electron_barrier_ev": null, "hole_barrier_ev": null, "percent_with_a_gap": 30.0}, "partly_crystallised": false, "strongest_bragg_peak_of_the_cations": 0.238, "mean_atom_of_the_channel_faces": {"bonds_to_insulator_anions": 2.0, "bonds_to_insulator_cations": 0.125, "bonds_along_the_face": 0.0, "share_with_under_four_bonds": 0.0}, "largest_force_left_ev_angstrom": 0.093, "quench_ps": 13.8, "structure_from_learned_potential": {"lattice_angstrom": [[10.88, 0.0, 0.0], [0.0, 10.88, 0.0], [0.0, 0.0, 30.661]], "sites_fractional": [["Si", 0.0329, 0.0287, 0.4541], ["Si", 0.2463, 0.2304, 0.4358], ["Si", 0.9805, 0.4879, 0.4395], ["Si", 0.2806, 0.7761, 0.4393], ["Si", 0.4905, 0.9902, 0.4418], ["Si", 0.7784, 0.2737, 0.4468], ["Si", 0.5357, 0.5332, 0.4461], ["Si", 0.756, 0.7342, 0.4388], ["Si", 0.1271, 0.3759, 0.3983], ["Si", 0.3793, 0.1159, 0.3929], ["Si", 0.1211, 0.8794, 0.403], ["Si", 0.3844, 0.6249, 0.3998], ["Si", 0.6298, 0.3766, 0.4015], ["Si", 0.8846, 0.1256, 0.4044], ["Si", 0.6357, 0.8793, 0.3999], ["Si", 0.8778, 0.6202, 0.3924], ["Si", 0.0006, 0.2496, 0.3554], ["Si", 0.2451, 0.995, 0.3535], ["Si", 0.0046, 0.7538, 0.3549], ["Si", 0.2531, 0.5024, 0.3557], ["Si", 0.5041, 0.2528, 0.355], ["Si", 0.7572, 0.0062, 0.3567], ["Si", 0.5057, 0.7551, 0.3553], ["Si", 0.7469, 0.4965, 0.3528], ["Si", 0.125, 0.125, 0.3105], ["Si", 0.375, 0.375, 0.3105], ["Si", 0.125, 0.625, 0.3105], ["Si", 0.375, 0.875, 0.3105], ["Si", 0.625, 0.125, 0.3105], ["Si", 0.875, 0.375, 0.3105], ["Si", 0.625, 0.625, 0.3105], ["Si", 0.875, 0.875, 0.3105], ["Si", 0.0, 0.0, 0.2661], ["Si", 0.25, 0.25, 0.2661], ["Si", 0.0, 0.5, 0.2661], ["Si", 0.25, 0.75, 0.2661], ["Si", 0.5, 0.0, 0.2661], ["Si", 0.75, 0.25, 0.2661], ["Si", 0.5, 0.5, 0.2661], ["Si", 0.75, 0.75, 0.2661], ["Si", 0.125, 0.375, 0.2218], ["Si", 0.375, 0.125, 0.2218], ["Si", 0.125, 0.875, 0.2218], ["Si", 0.375, 0.625, 0.2218], ["Si", 0.625, 0.375, 0.2218], ["Si", 0.875, 0.125, 0.2218], ["Si", 0.625, 0.875, 0.2218], ["Si", 0.875, 0.625, 0.2218], ["Si", 0.0, 0.25, 0.1774], ["Si", 0.25, 0.0, 0.1774], ["Si", 0.0, 0.75, 0.1774], ["Si", 0.25, 0.5, 0.1774], ["Si", 0.5, 0.25, 0.1774], ["Si", 0.75, 0.0, 0.1774], ["Si", 0.5, 0.75, 0.1774], ["Si", 0.75, 0.5, 0.1774], ["Si", 0.125, 0.125, 0.1331], ["Si", 0.375, 0.375, 0.1331], ["Si", 0.125, 0.625, 0.1331], ["Si", 0.375, 0.875, 0.1331], ["Si", 0.625, 0.125, 0.1331], ["Si", 0.875, 0.375, 0.1331], ["Si", 0.625, 0.625, 0.1331], ["Si", 0.875, 0.875, 0.1331], ["Si", 0.0012, 0.999, 0.086], ["Si", 0.2491, 0.2507, 0.0863], ["Si", 0.0041, 0.4989, 0.0874], ["Si", 0.2419, 0.7569, 0.0883], ["Si", 0.4998, 0.0004, 0.0893], ["Si", 0.7459, 0.2535, 0.0893], ["Si", 0.4993, 0.5013, 0.0876], ["Si", 0.7545, 0.7482, 0.0869], ["Si", 0.1296, 0.38, 0.0396], ["Si", 0.3788, 0.1236, 0.0433], ["Si", 0.1242, 0.875, 0.0368], ["Si", 0.3665, 0.6296, 0.0473], ["Si", 0.6259, 0.3771, 0.0422], ["Si", 0.8681, 0.1283, 0.0453], ["Si", 0.6267, 0.8785, 0.0451], ["Si", 0.89, 0.6297, 0.0415], ["Si", 0.9696, 0.2739, 0.0013], ["Si", 0.2733, 0.9904, 0.9942], ["Si", 0.0336, 0.7156, 0.9865], ["Si", 0.2425, 0.5313, 0.9951], ["Si", 0.525, 0.2248, 0.9985], ["Si", 0.7262, 0.0233, 0.9991], ["Si", 0.4736, 0.7725, 0.0056], ["Si", 0.7724, 0.4911, 0.0008], ["O", 0.224, 0.1164, 0.7101], ["Y", 0.2248, 0.5562, 0.6788], ["Y", 0.5951, 0.8472, 0.6203], ["O", 0.2455, 0.7501, 0.4934], ["Y", 0.9471, 0.387, 0.6895], ["P", 0.0249, 0.1056, 0.8414], ["O", 0.5907, 0.6273, 0.8734], ["N", 0.3974, 0.8698, 0.4604], ["O", 0.3757, 0.427, 0.8796], ["P", 0.3281, 0.6305, 0.7652], ["Y", 0.9464, 0.3804, 0.9074], ["O", 0.7113, 0.9876, 0.6459], ["O", 0.8873, 0.4228, 0.8306], ["O", 0.5305, 0.0733, 0.482], ["N", 0.3792, 0.8811, 0.9742], ["N", 0.5177, 0.1644, 0.5685], ["O", 0.2016, 0.8051, 0.5778], ["O", 0.5181, 0.75, 0.6765], ["N", 0.5188, 0.7146, 0.9546], ["Y", 0.4601, 0.786, 0.8314], ["P", 0.5701, 0.1525, 0.7485], ["O", 0.3455, 0.7615, 0.8962], ["Y", 0.3368, 0.2815, 0.719], ["P", 0.025, 0.1096, 0.5428], ["N", 0.6249, 0.1216, 0.9769], ["O", 0.3605, 0.552, 0.6255], ["N", 0.1872, 0.9821, 0.6341], ["O", 0.4193, 0.7453, 0.7563], ["Y", 0.5325, 0.4834, 0.9233], ["N", 0.4869, 0.0739, 0.7178], ["Y", 0.7525, 0.6001, 0.8358], ["N", 0.341, 0.6176, 0.817], ["O", 0.9292, 0.5849, 0.7789], ["O", 0.1724, 0.3603, 0.6837], ["P", 0.9517, 0.7219, 0.892], ["O", 0.8902, 0.632, 0.5596], ["Y", 0.3319, 0.9407, 0.6925], ["O", 0.0336, 0.0066, 0.8775], ["O", 0.6542, 0.7846, 0.7993], ["O", 0.7135, 0.5556, 0.9578], ["Y", 0.7001, 0.6954, 0.536], ["O", 0.4439, 0.974, 0.6337], ["O", 0.0165, 0.3696, 0.7621], ["Y", 0.7185, 0.082, 0.549], ["P", 0.7215, 0.3678, 0.6082], ["O", 0.9718, 0.2237, 0.8635], ["O", 0.8171, 0.7637, 0.6942], ["P", 0.4566, 0.2809, 0.5954], ["O", 0.3381, 0.4719, 0.9603], ["O", 0.4928, 0.4838, 0.4927], ["N", 0.9938, 0.316, 0.611], ["O", 0.0278, 0.559, 0.4817], ["O", 0.3639, 0.9956, 0.8133], ["O", 0.0115, 0.8105, 0.622], ["N", 0.6627, 0.6631, 0.6047], ["Y", 0.0026, 0.0016, 0.9455], ["Y", 0.9686, 0.4265, 0.5478], ["O", 0.0743, 0.7258, 0.8686], ["O", 0.2016, 0.677, 0.745], ["Y", 0.6326, 0.7325, 0.7307], ["O", 0.9877, 0.2325, 0.5211], ["O", 0.3282, 0.2843, 0.4737], ["O", 0.2136, 0.7654, 0.6608], ["P", 0.9929, 0.4648, 0.7984], ["N", 0.146, 0.6249, 0.9678], ["Y", 0.5683, 0.1391, 0.9051], ["O", 0.9052, 0.5826, 0.8942], ["N", 0.5626, 0.2932, 0.7277], ["O", 0.8755, 0.3879, 0.457], ["P", 0.9083, 0.1989, 0.6207], ["Y", 0.5066, 0.2745, 0.5026], ["O", 0.0142, 0.5799, 0.6807], ["O", 0.6446, 0.6374, 0.4573], ["O", 0.3907, 0.3593, 0.5596], ["Y", 0.0025, 0.7228, 0.7313], ["O", 0.0134, 0.922, 0.7211], ["Y", 0.4337, 0.4246, 0.8137], ["N", 0.0078, 0.9966, 0.5077], ["P", 0.4355, 0.817, 0.9295], ["P", 0.3694, 0.8339, 0.5135], ["O", 0.5222, 0.9013, 0.9013], ["Y", 0.2166, 0.5792, 0.8813], ["Y", 0.552, 0.5531, 0.6503], ["O", 0.3579, 0.2274, 0.7931], ["O", 0.1454, 0.1272, 0.4498], ["Y", 0.0451, 0.7195, 0.5305], ["N", 0.5703, 0.3598, 0.617], ["O", 0.7165, 0.2241, 0.4911], ["O", 0.3524, 0.1595, 0.8713], ["O", 0.2067, 0.0657, 0.9551], ["N", 0.9298, 0.0821, 0.5844], ["N", 0.9278, 0.0737, 0.8036], ["N", 0.7585, 0.2202, 0.6134], ["Y", 0.9025, 0.9501, 0.6616], ["O", 0.1601, 0.1263, 0.5599], ["O", 0.6699, 0.892, 0.5526], ["Y", 0.2736, 0.2878, 0.9247], ["O", 0.8318, 0.7693, 0.4817], ["O", 0.998, 0.2102, 0.9541], ["O", 0.6344, 0.5275, 0.7192], ["O", 0.1311, 0.4095, 0.9079], ["N", 0.7809, 0.4521, 0.6446], ["O", 0.722, 0.0832, 0.8689], ["Y", 0.5803, 0.1387, 0.6532], ["Y", 0.159, 0.1972, 0.64], ["N", 0.8344, 0.7852, 0.8685], ["N", 0.662, 0.1121, 0.7831], ["Y", 0.7634, 0.2517, 0.8288], ["O", 0.8746, 0.3864, 0.9814], ["N", 0.158, 0.126, 0.8169], ["O", 0.6463, 0.3247, 0.8849], ["N", 0.6388, 0.4333, 0.7966], ["N", 0.9483, 0.1557, 0.671], ["O", 0.787, 0.3557, 0.7356], ["O", 0.4656, 0.2743, 0.9517], ["O", 0.7541, 0.405, 0.5605], ["Y", 0.0457, 0.1065, 0.7444], ["P", 0.3063, 0.1201, 0.8247], ["O", 0.1088, 0.4945, 0.8227], ["Y", 0.8547, 0.6398, 0.6319], ["Y", 0.7238, 0.7628, 0.9345], ["Y", 0.3292, 0.5551, 0.5575], ["O", 0.7967, 0.9519, 0.9593], ["O", 0.4496, 0.7267, 0.5312], ["Y", 0.3332, 0.0287, 0.5793], ["Y", 0.7739, 0.9473, 0.8248], ["P", 0.6597, 0.4062, 0.7465], ["N", 0.9553, 0.7763, 0.9422], ["P", 0.1535, 0.8437, 0.624], ["N", 0.3584, 0.5029, 0.7395], ["N", 0.3712, 0.2264, 0.633], ["O", 0.1356, 0.5514, 0.5574]]}, "structure_after_r2scan": {"lattice_angstrom": [[10.88, 0.0, 0.0], [0.0, 10.88, 0.0], [0.0, 0.0, 30.661]], "sites_fractional": [["Si", 0.0298, 0.0222, 0.4555], ["Si", 0.2411, 0.2258, 0.4397], ["Si", 0.9774, 0.4865, 0.4411], ["Si", 0.2778, 0.7706, 0.4414], ["Si", 0.4882, 0.9855, 0.4465], ["Si", 0.7754, 0.275, 0.4483], ["Si", 0.5337, 0.531, 0.4459], ["Si", 0.7544, 0.7318, 0.4413], ["Si", 0.1253, 0.3731, 0.3999], ["Si", 0.3792, 0.1145, 0.3959], ["Si", 0.1211, 0.8762, 0.4039], ["Si", 0.381, 0.6222, 0.4003], ["Si", 0.6295, 0.376, 0.4012], ["Si", 0.8826, 0.125, 0.4061], ["Si", 0.6338, 0.8789, 0.4016], ["Si", 0.8766, 0.6204, 0.3933], ["Si", 0.9991, 0.248, 0.3565], ["Si", 0.2457, 0.9951, 0.355], ["Si", 0.0038, 0.7529, 0.3552], ["Si", 0.2508, 0.4997, 0.3561], ["Si", 0.5022, 0.2507, 0.3559], ["Si", 0.7557, 0.0056, 0.3576], ["Si", 0.5041, 0.754, 0.3564], ["Si", 0.7467, 0.4967, 0.3533], ["Si", 0.125, 0.125, 0.3105], ["Si", 0.375, 0.375, 0.3105], ["Si", 0.125, 0.625, 0.3105], ["Si", 0.375, 0.875, 0.3105], ["Si", 0.625, 0.125, 0.3105], ["Si", 0.875, 0.375, 0.3105], ["Si", 0.625, 0.625, 0.3105], ["Si", 0.875, 0.875, 0.3105], ["Si", 0.0, 0.0, 0.2661], ["Si", 0.25, 0.25, 0.2661], ["Si", 0.0, 0.5, 0.2661], ["Si", 0.25, 0.75, 0.2661], ["Si", 0.5, 0.0, 0.2661], ["Si", 0.75, 0.25, 0.2661], ["Si", 0.5, 0.5, 0.2661], ["Si", 0.75, 0.75, 0.2661], ["Si", 0.125, 0.375, 0.2218], ["Si", 0.375, 0.125, 0.2218], ["Si", 0.125, 0.875, 0.2218], ["Si", 0.375, 0.625, 0.2218], ["Si", 0.625, 0.375, 0.2218], ["Si", 0.875, 0.125, 0.2218], ["Si", 0.625, 0.875, 0.2218], ["Si", 0.875, 0.625, 0.2218], ["Si", 0.0, 0.25, 0.1774], ["Si", 0.25, 0.0, 0.1774], ["Si", 0.0, 0.75, 0.1774], ["Si", 0.25, 0.5, 0.1774], ["Si", 0.5, 0.25, 0.1774], ["Si", 0.75, 0.0, 0.1774], ["Si", 0.5, 0.75, 0.1774], ["Si", 0.75, 0.5, 0.1774], ["Si", 0.125, 0.125, 0.1331], ["Si", 0.375, 0.375, 0.1331], ["Si", 0.125, 0.625, 0.1331], ["Si", 0.375, 0.875, 0.1331], ["Si", 0.625, 0.125, 0.1331], ["Si", 0.875, 0.375, 0.1331], ["Si", 0.625, 0.625, 0.1331], ["Si", 0.875, 0.875, 0.1331], ["Si", 0.0003, 0.9993, 0.087], ["Si", 0.2467, 0.2519, 0.0869], ["Si", 0.0032, 0.5002, 0.0872], ["Si", 0.2433, 0.7546, 0.089], ["Si", 0.4956, 0.0032, 0.0898], ["Si", 0.7463, 0.251, 0.0898], ["Si", 0.4988, 0.5019, 0.0885], ["Si", 0.7519, 0.7495, 0.0877], ["Si", 0.1278, 0.3787, 0.0395], ["Si", 0.3687, 0.1215, 0.0435], ["Si", 0.1203, 0.8713, 0.04], ["Si", 0.3692, 0.6298, 0.047], ["Si", 0.6196, 0.3713, 0.0446], ["Si", 0.8675, 0.1245, 0.0454], ["Si", 0.6211, 0.8787, 0.0469], ["Si", 0.885, 0.6313, 0.0423], ["Si", 0.9658, 0.2725, 0.0011], ["Si", 0.2579, 0.9867, 0.9956], ["Si", 0.0308, 0.7212, 0.9885], ["Si", 0.2439, 0.5288, 0.9961], ["Si", 0.5169, 0.2215, 0.0001], ["Si", 0.7226, 0.0175, 0.0008], ["Si", 0.4687, 0.7799, 0.0052], ["Si", 0.7664, 0.4848, 0.0056], ["O", 0.2115, 0.0985, 0.7081], ["Y", 0.2025, 0.5426, 0.681], ["Y", 0.5729, 0.8347, 0.6175], ["O", 0.2383, 0.7423, 0.4952], ["Y", 0.926, 0.3757, 0.6913], ["P", 0.0096, 0.1118, 0.836], ["O", 0.6165, 0.6202, 0.884], ["N", 0.3928, 0.865, 0.4635], ["O", 0.3723, 0.4248, 0.8777], ["P", 0.3104, 0.637, 0.7643], ["Y", 0.9424, 0.3858, 0.9061], ["O", 0.6903, 0.97, 0.6476], ["O", 0.8736, 0.4317, 0.832], ["O", 0.5313, 0.064, 0.4878], ["N", 0.3681, 0.8836, 0.9754], ["N", 0.5003, 0.1635, 0.5696], ["O", 0.1921, 0.7715, 0.58], ["O", 0.4976, 0.7489, 0.6774], ["N", 0.5201, 0.7339, 0.9545], ["Y", 0.4318, 0.8131, 0.8266], ["P", 0.5539, 0.1532, 0.7502], ["O", 0.3437, 0.7631, 0.8963], ["Y", 0.3232, 0.2636, 0.7148], ["P", 0.0078, 0.0978, 0.5431], ["N", 0.622, 0.1205, 0.9815], ["O", 0.3407, 0.5448, 0.6297], ["N", 0.1742, 0.9643, 0.6317], ["O", 0.3881, 0.7616, 0.7539], ["Y", 0.537, 0.467, 0.9211], ["N", 0.4727, 0.0752, 0.7181], ["Y", 0.7422, 0.6089, 0.8334], ["N", 0.3324, 0.6258, 0.8163], ["O", 0.9227, 0.6006, 0.7843], ["O", 0.1507, 0.3436, 0.6862], ["P", 0.9499, 0.7247, 0.8939], ["O", 0.8695, 0.6163, 0.5599], ["Y", 0.3206, 0.9229, 0.6909], ["O", 0.0139, 0.0069, 0.8703], ["O", 0.6348, 0.7857, 0.8004], ["O", 0.6959, 0.5446, 0.9645], ["Y", 0.6803, 0.677, 0.5373], ["O", 0.4291, 0.969, 0.6326], ["O", 0.0036, 0.3887, 0.7626], ["Y", 0.6969, 0.072, 0.546], ["P", 0.701, 0.3574, 0.6106], ["O", 0.9726, 0.2297, 0.8617], ["O", 0.7998, 0.7524, 0.6935], ["P", 0.4394, 0.2787, 0.5973], ["O", 0.3388, 0.4725, 0.9605], ["O", 0.4971, 0.483, 0.4934], ["N", 0.9741, 0.3055, 0.6108], ["O", 0.0255, 0.5603, 0.4825], ["O", 0.3442, 0.9968, 0.8124], ["O", 0.9952, 0.7964, 0.6188], ["N", 0.6418, 0.649, 0.6063], ["Y", 0.9803, 0.0066, 0.938], ["Y", 0.9489, 0.415, 0.5473], ["O", 0.0734, 0.7214, 0.8715], ["O", 0.1779, 0.6719, 0.7476], ["Y", 0.6198, 0.7392, 0.7295], ["O", 0.9652, 0.2179, 0.521], ["O", 0.3192, 0.2791, 0.4788], ["O", 0.1854, 0.7521, 0.6639], ["P", 0.9818, 0.4753, 0.8006], ["N", 0.1446, 0.6277, 0.9742], ["Y", 0.5791, 0.1322, 0.9088], ["O", 0.895, 0.5896, 0.9016], ["N", 0.5427, 0.2978, 0.7327], ["O", 0.8727, 0.3887, 0.4611], ["P", 0.889, 0.1886, 0.6199], ["Y", 0.4998, 0.2793, 0.5051], ["O", 0.9924, 0.5659, 0.681], ["O", 0.64, 0.6371, 0.4571], ["O", 0.3846, 0.3672, 0.5624], ["Y", 0.9863, 0.7166, 0.7285], ["O", 0.9872, 0.9135, 0.7196], ["Y", 0.4122, 0.4245, 0.8084], ["N", 0.0023, 0.9827, 0.5085], ["P", 0.4297, 0.828, 0.929], ["P", 0.3565, 0.8291, 0.5163], ["O", 0.4997, 0.9231, 0.9], ["Y", 0.2181, 0.5822, 0.8813], ["Y", 0.5316, 0.5444, 0.6543], ["O", 0.3404, 0.2253, 0.7909], ["O", 0.1428, 0.1215, 0.4545], ["Y", 0.0224, 0.7124, 0.5317], ["N", 0.552, 0.348, 0.6233], ["O", 0.7066, 0.2266, 0.4914], ["O", 0.3149, 0.1609, 0.8689], ["O", 0.1816, 0.0558, 0.9576], ["N", 0.9124, 0.0691, 0.5849], ["N", 0.9048, 0.0902, 0.8], ["N", 0.74, 0.2086, 0.613], ["Y", 0.8834, 0.9382, 0.6575], ["O", 0.141, 0.1212, 0.5612], ["O", 0.6599, 0.8802, 0.5529], ["Y", 0.2694, 0.292, 0.9226], ["O", 0.8267, 0.7597, 0.4857], ["O", 0.9861, 0.2134, 0.9529], ["O", 0.6239, 0.5298, 0.723], ["O", 0.1265, 0.419, 0.9133], ["N", 0.7616, 0.4382, 0.6481], ["O", 0.7326, 0.0826, 0.8721], ["Y", 0.5645, 0.125, 0.6518], ["Y", 0.1391, 0.1847, 0.6387], ["N", 0.8352, 0.7877, 0.869], ["N", 0.6341, 0.1126, 0.7887], ["Y", 0.7557, 0.2539, 0.8271], ["O", 0.8716, 0.3877, 0.9849], ["N", 0.1387, 0.1212, 0.8097], ["O", 0.6526, 0.3185, 0.8897], ["N", 0.6196, 0.4383, 0.8007], ["N", 0.928, 0.1444, 0.6703], ["O", 0.7703, 0.3524, 0.7429], ["O", 0.4585, 0.2658, 0.9525], ["O", 0.7275, 0.3985, 0.5631], ["Y", 0.0285, 0.0939, 0.7398], ["P", 0.2839, 0.122, 0.8215], ["O", 0.0952, 0.4924, 0.8282], ["Y", 0.8354, 0.6244, 0.6319], ["Y", 0.7223, 0.7339, 0.9339], ["Y", 0.3019, 0.5592, 0.5626], ["O", 0.7847, 0.9464, 0.9598], ["O", 0.4368, 0.7254, 0.5366], ["Y", 0.3194, 0.0296, 0.5785], ["Y", 0.7697, 0.9482, 0.826], ["P", 0.6427, 0.4083, 0.7506], ["N", 0.96, 0.7843, 0.9436], ["P", 0.1383, 0.8258, 0.6232], ["N", 0.3456, 0.511, 0.7384], ["N", 0.3486, 0.2215, 0.633], ["O", 0.1107, 0.5349, 0.5612]]}, "definitions": "The barrier for holes is the channel's valence edge less the insulator's, and that for electrons is the insulator's conduction edge less the channel's. By our own rule, the glass's valence edge passes over one filled level for every 20 anions, which in oxides usually puts it 0.2 to 0.7 eV under the highest, and with nitrogen can put it further. Its conduction edge passes over up to as many empty levels that are spread over fewer than ten atoms.", "notes_on_the_results": {"why_null": "Most of this design's stacks have no gap, so charge can cross their interfaces and pin the line-up. The mean barriers are left null, as are those of each stack with no gap."}, "run_times": ["r²SCAN and HSE06 on the channel's crystal in our DFT code (8 atoms): 26 s on 16 vCPUs (Intel Xeon).", "melt, quench and vibrations of the glass with PET-MAD, 6 runs (103 atoms): 1,286 to 2,387 s each on 4 vCPUs (AMD EPYC, Intel Xeon).", "r²SCAN relaxation of the glass in our DFT code, 6 runs (103 atoms): 112 to 342 s each on 16 vCPUs (AMD EPYC, Intel Xeon).", "levels of the glass in our DFT code, once with HSE06 and twice with dielectric-dependent PBE0, 6 runs (103 atoms): 266 to 451 s each on 16 vCPUs (AMD EPYC, Intel Xeon).", "melt and quench of the insulator on the channel with PET-MAD, 10 runs (220 atoms): 502 to 1,107 s each on 16 vCPUs (AMD EPYC, Intel Xeon).", "r²SCAN relaxation of the stack in our DFT code, 10 runs (220 atoms): 99 to 355 s each on 16 vCPUs (AMD EPYC, Intel Xeon)."]}